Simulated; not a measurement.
{"formula": "InGaTe2", "space_group": "I4/mcm", "property": "relaxed structure and formation energy", "method": {"name": "r²SCAN+rVV10", "program": "dft", "known_error": "On compounds with a large volume per atom in our tests, it missed measured formation enthalpies by 0.06 eV per atom and volumes by 1.7% on average. Its competing phases and elements may have used one too. Put on one zero, their energies agreed within 0.13 meV per atom in nine of ten, but about one magnetic run in fifty ended in another state."}, "notes": ["A learned potential took the relaxation's first steps, and DFT finished it. No distortion of lower symmetry was looked for, except any that an order of spins or orbitals brings, so the crystal may be unstable against one.", "The values with spin–orbit coupling rest on a further run, with no atom moved. All the others leave it out.", "The hull is built from a list of measured and predicted phases of these elements, in the same method. Most of those were relaxed by a learned potential and then loosely by DFT, which in a few left the potential's cell as it was.", "The formation energy is relative to fcc In, α-Ga and trigonal Te.", "Our list of phases has no other structure of this formula, so none was compared."], "caution": "Some of these results are doubtful; see the notes after them.", "values": {"formation_energy_eV_per_atom": -0.348, "energy_above_hull_meV_per_atom": 79, "cohesive_energy_eV_per_atom": 3.02, "band_gap_eV": 0.0, "states_at_fermi_level_per_eV_per_atom": 0.05, "unenhanced_sommerfeld_coefficient_mJ_per_K2_per_mol_of_atoms": 0.11, "density_g_per_cm3": 6.12, "volume_Å3_per_atom": 29.81, "magnetic_order": "none", "formation_energy_with_spin_orbit_eV_per_atom": -0.339, "band_gap_with_spin_orbit_eV": 0.0, "states_at_fermi_level_with_spin_orbit_per_eV_per_atom": 0.05, "dimensions_of_bonding": 3, "is_polar": false, "nearest_neighbours_Å": {"Ga–Te": 2.65, "In–In": 3.37}, "neighbours": {"In": "2 In at 3.37 Å and 8 Te at 3.54 Å", "Ga": "4 Te at 2.65 Å [GaTe₄ tetrahedron, angles 101 to 114°]", "Te": "2 Ga at 2.65 Å (79° apart) and 4 In at 3.54 Å"}, "shortest_distances_of_other_pairs_Å": {"Ga–Ga": 3.37}, "lowest_mixture_of_other_formulas": [{"formula": "GaTe", "space_group": "C2/m", "share_of_atoms": 0.5, "formation_energy_eV_per_atom": -0.416, "structure_is_from": "the Materials Project"}, {"formula": "InTe", "space_group": "R3m", "share_of_atoms": 0.5, "formation_energy_eV_per_atom": -0.439, "structure_is_by_analogy": true}], "energy_above_that_mixture_meV_per_atom": 79}, "structure": {"cell": {"a": 8.41, "c": 6.743}, "sites": [["In", "4a", 0, 0, 0.25], ["Ga", "4b", 0, 0.5, 0.25], ["Te", "8h", 0.1717, 0.6717, 0]], "relaxed_in": "r²SCAN+rVV10", "before_relaxation": {"source": "a calculated one from the Materials Project", "space_group": "I4/mcm", "cell": {"a": 8.57, "c": 6.82}, "sites": [["In", "4a", 0, 0, 0.25], ["Ga", "4b", 0, 0.5, 0.25], ["Te", "8h", 0.1713, 0.6713, 0]]}}, "notes_on_the_results": {"notes": ["The states at the Fermi level are averaged over about 0.1 eV. Its bands overlap so little that this average may be what gives it most of them, so they and the Sommerfeld coefficient are only rough.", "Through its 8 Te, In shares faces with 2 In, edges with 4 In and 4 Ga, and corners with 8 In and 8 Ga. Through its 4 Te, Ga shares edges with 4 In and 2 Ga, and corners with 8 In.", "The relaxed crystal is itself among the listed phases, one from the Materials Project, and the Materials Project or the COD lists a sample in its space group.", "No moments survive from a start with parallel spins.", "It has no gap, as the valence and conduction bands overlap, by at least 0.06 eV.", "With spin–orbit coupling it has no gap, as the valence and conduction bands overlap by at least 0.05 eV. Without it there is none, as they overlap by at least 0.06 eV. The two overlaps come from different k-points, so a change in them needn't all be the coupling's.", "Its bands, in r²SCAN+rVV10, touch or overlap only slightly, and that functional can close a real gap."]}, "run_times": {"relaxation_and_ground_state": ["r²SCAN+rVV10 single point, 3 runs (8 atoms): from 7 s (192 k-points, light settings) to 12 s (45 k-points, spin-polarised) on 4 vCPUs (AMD EPYC), summing to 29 s.", "r²SCAN+rVV10 relaxation (8 atoms, 96 k-points, 7 steps): 16 s on 4 vCPUs (AMD EPYC).", "r²SCAN+rVV10 relaxation, 2 runs (8 atoms): 11 s (192 k-points, 4 steps) and 11 s (360 k-points, 5 steps) on 16 vCPUs (AMD EPYC).", "r²SCAN+rVV10 single point with band energies, 2 runs (8 atoms, 192 k-points): 8 s (bands at 94 k-points) and 8 s (bands at 310 k-points) on 16 vCPUs (AMD EPYC).", "r²SCAN+rVV10 single point with band energies, 2 runs (8 atoms, 192 k-points): 10 s (bands at 36 k-points) and 11 s (bands at 44 k-points) on 4 vCPUs (AMD EPYC).", "r²SCAN+rVV10 single point with density of states (8 atoms, 5×5×5 k-mesh, 10×10×10 k-mesh for the density of states): 9 s on 16 vCPUs (AMD EPYC).", "r²SCAN+rVV10+SOC single point with density of states (8 atoms, 5×5×5 k-mesh, 10×10×10 k-mesh for the density of states): 66 s on 16 vCPUs (AMD EPYC).", "r²SCAN+rVV10+SOC single point with band energies (8 atoms, 5×5×5 k-mesh, bands at 12 k-points): 10 s on 16 vCPUs (AMD EPYC).", "Together these used 37 vCPU-minutes."]}}